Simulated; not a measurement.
{"formula": "LaErO3", "space_group": "Pnma", "property": "band gap under pressure", "method": {"name": "r²SCAN, from cells of slightly less and more volume with the shape and atoms relaxed, at 0 K", "program": "our DFT code", "known_error": "In our tests of r²SCAN on nine mostly stiff crystals without moments, the gap's dE/d ln V was on average 1.0 eV from the measured one and its dE/dP 7 meV per GPa, though a soft crystal's error per GPa can be many times that; none of those tests used our PAW files with 4f in the core."}, "notes": ["With 4f held in the core, the band edges are those of the other electrons, and the real crystal may have a 4f level between them.", "The remaining notes are on the crystal's structure and ground state.", "Er is calculated as trivalent, with its 4f electrons held in the core, so their moment and levels are left out. Its PAW file is pslibrary's, regenerated with an added f projector that was set by agreement with VASP.", "The gap in r²SCAN is usually too narrow, but the 4f levels that are left out, above all Pr's and Tb's, can really lie inside a wide gap, and make the real one narrower still."], "caution": "The crystal's structure or ground state is in some doubt; see the notes after the results.", "values": {"gap_slope_with_pressure_meV_per_GPa": 10.2, "gap_slope_with_log_volume_eV": -1.56, "least_direct_gap_slope_with_log_volume_eV": -1.73, "hydrostatic_bulk_modulus_GPa": 153}, "structure": {"cell": {"a": 6.045, "b": 8.436, "c": 5.848}, "sites": [["La", "4c", 0.0491, 0.25, 0.4851], ["Er", "4a", 0, 0, 0], ["O", "4c", 0.4458, 0.25, 0.6242], ["O", "8d", 0.195, 0.566, 0.6932]], "relaxed_in": "r²SCAN", "starting_structure": "a measured one from the Crystallography Open Database"}, "ground_state": {"method": "r²SCAN", "program": "our DFT code", "energy_above_hull_meV_per_atom": 4, "band_gap_eV": 5.0, "magnetic_order_without_4f_moments": "none"}, "notes_on_the_results": {"notes": ["With 2% less and more volume (steps of 0.02 in ln V), and the shape and atoms relaxed, the pressure changes by +3.19 and −2.91 GPa, which is a bulk modulus of 153 GPa. Each 1% of volume changes a by 0.27%, b by 0.44% and c by 0.29%.", "The r²SCAN gap changes by +30 meV when squeezed and by −33 meV when stretched, so dE/d ln V is −1.56 eV and dE/dP is 10.2 meV per GPa.", "The least direct gap changes by +33 meV when squeezed and by −36 meV when stretched, so its dE/d ln V is −1.73 eV and its dE/dP is 11.3 meV per GPa.", "The remaining notes are on the crystal's structure and ground state.", "Learned potentials relaxed some other structures of this formula and put them higher, and DFT didn't calculate them, so one may still be lower."]}, "run_times": {"this_property": ["Our DFT code, r²SCAN relaxation in a fixed cell, 8 runs (20 atoms, 144 k-points): from 11 s (1 step) to 24 s (4 steps) on 16 vCPUs (AMD EPYC), summing to 2.5 min.", "Our DFT code, r²SCAN single point with band energies, 3 runs (20 atoms, 36 k-points, bands at 49 k-points): 11 s each on 16 vCPUs (AMD EPYC), summing to 33 s.", "Together these used 49 vCPU-minutes."]}}